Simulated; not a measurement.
{"formula": "CdBeTe2", "space_group": "Pmc2_1", "property": "effective masses", "method": {"name": "r²SCAN+rVV10 without spin–orbit coupling or phonons, as the bare bands' conductivity masses, averaged over each edge's carriers at 300 K", "program": "The DFT code and BoltzTraP2 26.3.1", "known_error": "In our tests against HSE06 with spin–orbit coupling, r²SCAN's mean masses were 8% off for the electrons of 12 semiconductors and 13% off for the holes of nine, which were mostly too light."}, "notes": ["A carrier's mass is the harmonic mean over directions.", "The distance to the next band is the least at one k-point, among the states within 0.1 eV of the edge.", "Spin–orbit coupling on its heavy atoms can change the masses markedly.", "Coordinates of k are in the reciprocal axes of the conventional cell.", "The remaining notes are on the crystal's structure and ground state.", "The gap in r²SCAN+rVV10 is typically 20 to 30% too narrow, by our tests.", "With spin–orbit coupling a gap in r²SCAN+rVV10 is usually too narrow, so it needn't be nearer the real one than the gap without."], "values": {"electron_mass_mₑ": 0.35, "electron_masses_by_direction_mₑ": {"along b": 0.18, "along a": 0.55, "along c": 0.8}, "electron_density_of_states_mass_mₑ": 0.52, "effective_density_of_conduction_states_at_300_K_per_cm3": 9.4e+18, "conduction_bottom_at": "zone-boundary point k = (0.5, 0.5, 0)", "distance_to_the_next_conduction_band_eV": 0.13, "hole_mass_mₑ": 0.46, "hole_masses_by_direction_mₑ": {"along a": 0.2, "along c": 1.3, "along b": 1.4}, "hole_density_of_states_mass_mₑ": 0.67, "effective_density_of_valence_states_at_300_K_per_cm3": 1.4e+19, "valence_top_at": "Γ", "distance_to_the_next_valence_band_eV": 0.25}, "structure": {"cell": {"a": 4.213, "b": 7.512, "c": 7.067}, "sites": [["Cd", "2a", 0, 0.1721, 0], ["Be", "2b", 0.5, 0.343, 0.4931], ["Te", "2a", 0, 0.1895, 0.3964], ["Te", "2b", 0.5, 0.3661, 0.8405]], "relaxed_in": "r²SCAN+rVV10", "starting_structure": "a calculated one from the Alexandria database"}, "ground_state": {"method": "r²SCAN+rVV10", "program": "dft", "energy_above_hull_meV_per_atom": 40, "magnetic_order": "none"}, "notes_on_the_results": {"notes": ["The remaining notes are on the crystal's structure and ground state.", "Another structure of this formula, one built by analogy in space group I-42d, lies 22 meV per atom below the crystal."]}, "run_times": {"this_property": ["r²SCAN+rVV10 single point with band energies (8 atoms, 54 k-points, bands at 52 k-points): 21 s on 4 vCPUs (AMD EPYC).", "r²SCAN+rVV10 single point with band energies, 5 runs (8 atoms, 54 k-points): from 14 s (bands at 251 k-points) to 18 s (bands at 320 k-points) on 16 vCPUs (AMD EPYC), summing to 80 s.", "BoltzTraP2, band interpolation and Boltzmann transport (8 atoms, 6 bands, 725 irreducible k-points): 18 s on 4 vCPUs (Intel Xeon).", "Together these used 24 vCPU-minutes."]}}